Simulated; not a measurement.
{"formula": "CaLa5In4", "space_group": "P4/mmm", "property": "Bader charges", "method": {"name": "r²SCAN, with Bader's analysis of the density", "program": "our DFT code", "known_error": "In our tests on over 100 crystals, our DFT code's and VASP's mean charges of an element differed by 0.01 e in the median, and by about 0.3 e at most, in perchlorates, where our DFT code's match a calculation with all the electrons."}, "notes": ["Sites are numbered by element in the order of the structure's list, and are given only where an element's atoms differ by 0.05 e or more.", "A Bader charge is not an oxidation state: in a salt it's usually smaller, and in an alloy it also counts how the atoms share the space.", "Our own script averages the atoms' charges, and gives any maximum of the density on a bond between two like atoms of a non-metal or metalloid to those atoms.", "Electrons between the atoms, as in an electride, count as an atom's unless the density has a maximum there.", "The remaining notes are on the crystal's structure and ground state.", "r²SCAN can give a metal moments that are too large, or that the real one lacks, and can choose the wrong order."], "caution": "Some of these results are doubtful; see the notes after them.", "values": {"mean_charges_e": {"Ca": null, "La": 0.9, "In": -1.28}, "charges_of_unlike_sites_e": {"La1": 1.19, "La2": 0.46, "La3": 1.18, "In1": -1.37, "In2": -1.19}, "mean_basin_volumes_Å3": {"Ca": 23.1, "La": 31.0, "In": 36.9}, "electrons_outside_the_atoms_per_formula_unit": null}, "structure": {"cell": {"a": 3.992, "c": 20.632}, "sites": [["Ca", "1a", 0, 0, 0], ["La", "1d", 0.5, 0.5, 0.5], ["La", "2h", 0.5, 0.5, 0.123], ["La", "2h", 0.5, 0.5, 0.3106], ["In", "2g", 0, 0, 0.2131], ["In", "2g", 0, 0, 0.4054]], "relaxed_in": "r²SCAN", "starting_structure": "a calculated one from the Alexandria database"}, "ground_state": {"method": "r²SCAN", "program": "our DFT code", "energy_above_hull_meV_per_atom": 94, "magnetic_order": "antiferromagnetic"}, "notes_on_the_results": {"notes": ["The density has maxima away from the nuclei, whose 0.21 electrons per formula unit belong to no atom.", "Some are so faint that a small change of the density could remove them. Ca has +0.85 e with them and about +0.65 without, so its charge is not settled."]}, "run_times": {"this_property": ["Our DFT code, r²SCAN single point with Bader charges (10 atoms, 324 k-points, spin-polarised): 74 s on 16 vCPUs (AMD EPYC)."]}}